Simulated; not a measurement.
{"material": "amorphous SiO₂/largely crystalline HfO₂ with an oxide layer of 50% Ca and 50% U", "family": "dipole layers between amorphous silica and largely crystalline hafnia", "design": {"dopant": "U", "codopant": "Ca", "share": 50}, "added_cations_1e14_per_cm2": {"Ca": 3.63, "U": 3.63}, "method": "Learned potentials made this structure. NEP89 quenched the two films, and PET-MAD relaxed them, and then, with every mass set to 25 u, melted the middle of the stack at 5000 K, held it at 3200 K for 4.5 ps, cooled it to 1400 K in 9 ps and then to 100 K, and relaxed it. r²SCAN at 500 eV (PAW, Γ point, dipole correction) then relaxed it for up to 12 steps, towards 0.12 eV/Å. Atoms tagged 0 stayed where the potentials put them, and those tagged 2 moved as one body. The undoped stacks' and crystalline oxides' values were calculated beforehand in the DFT code, with the same PAW files. A threshold shift is the vacuum step of a blank, which is the same stack with a layer of HfO₂, less this stack's.", "check_against_measurements": "This method missed its check: for six elements, differences between mean shifts were 0.32 V off, where 0.25 was allowed and predicting no change gives 0.44. That supports a large change's direction, and not its size. The other quantities are unchecked. No measured shift was compared for Ca. No measured shift was compared for U.", "limits": "There is no silicon channel, gate metal or fixed charge, and the layer was put at the interface by hand. The potentials have no explicit long-range electrostatics. PET-MAD's energies favour large dipoles more than r²SCAN's do, so it probably exaggerates differences between layers. The slab's free faces can set its gap. The melt's height is fixed by an assumed volume for each oxide, which the added thickness mostly repeats.", "note": "This is one small glass. Its step scatters from glass to glass by 0.6 to 1.2 V, depending on the layer, so only the mean of many is a prediction. A state's shares are as the DFT code divides it among the atoms, and another division would give other shares.", "zero_of_the_shifts": "The blank only adds HfO₂ to HfO₂, which should shift nothing, yet its vacuum step lies 0.26 ± 0.05 V from that of the stack with no layer, for an unknown cause. So the zero of these shifts is unsure by about that much, and those from the blank were mostly more negative than the measured ones.", "threshold_shift_of_all_cells_V": {"mean": -0.321, "standard_error": 0.074, "cells": 124, "mean_from_the_stack_with_no_layer": -0.041}, "r2SCAN": {"vacuum_step_hafnia_less_silica_eV": -0.912, "slab_gap_eV": 1.025, "highest_filled_state_shares": {"O": 0.94, "Si": 0.0, "Hf": 0.06, "Ca": 0.0, "U": 0.0}, "lowest_empty_state_shares": {"O": 0.08, "Si": 0.0, "Hf": 0.0, "Ca": 0.0, "U": 0.92}, "threshold_shift_V": -0.317, "largest_force_left_eV_per_angstrom": 0.386, "dopants": {"Ca": {"effective_coordination_number": 5.29, "oxygen_bond_angstrom": 2.348, "share_of_its_oxygens_on_Si": 0.18, "share_of_its_oxygens_on_Hf": 0.64}, "U": {"effective_coordination_number": 4.21, "oxygen_bond_angstrom": 2.0, "share_of_its_oxygens_on_Si": 0.42, "share_of_its_oxygens_on_Hf": 0.32}}, "Si_O_Si_bridges": 43, "oxygens_on_one_Si": 10, "O_O_bonds": 0}, "structure_from_the_learned_potentials": {"cell_angstrom": [10.5, 10.5, 30.0], "elements": "O Si O O Si Si O O O O O Si O Si O Si O O Si O O O O Si Si O Si O Si O Si O O O Si Si O O Si O O O Si O Si O Si Si Si O O O Si Si O O O Si O O O O O O O Si O O O O O O O O O Hf Hf O O O O O O O O Hf O O O O O O O Hf O O O O O O Hf Hf O O O O Hf O Hf Hf O O O Hf Hf O O O O Hf O O O Hf O Hf O O O Hf Hf Hf O Hf O Hf O Hf Hf Hf Hf O O Hf O O Ca O O U O U O Ca O U O Ca O O O O O O Ca O U O", "tags": "100000110010011000101101101111001010101110010001001100001110001000001010212211122222122112221212211112211111122111121221112122222222221111221111111111111111111111111111", "positions_angstrom": [[8.536, 9.471, 9.876], [5.124, 1.172, 6.435], [5.323, 3.706, 8.773], [8.865, 1.651, 6.138], [7.66, 2.62, 6.657], [10.136, 1.412, 7.108], [8.179, 0.774, 14.678], [3.559, 0.551, 10.545], [8.237, 4.099, 6.404], [4.528, 6.225, 8.779], [4.876, 6.268, 12.02], [8.641, 9.618, 8.265], [7.549, 8.554, 5.413], [3.328, 1.035, 12.074], [2.836, 2.602, 12.147], [0.167, 6.698, 8.799], [8.772, 8.165, 7.563], [3.753, 8.69, 9.24], [2.839, 9.967, 9.596], [9.89, 0.076, 7.986], [9.145, 3.815, 10.564], [4.877, 0.931, 12.67], [0.75, 8.021, 8.003], [0.56, 6.428, 11.848], [1.137, 9.402, 11.956], [2.434, 0.303, 8.299], [6.252, 6.949, 11.452], [6.088, 7.804, 10.067], [2.192, 3.765, 11.156], [3.308, 4.257, 10.123], [5.025, 7.752, 8.824], [9.002, 6.321, 5.595], [6.148, 1.791, 10.474], [10.246, 2.674, 8.137], [8.903, 10.485, 11.101], [6.013, 2.256, 8.97], [6.709, 7.782, 12.794], [3.163, 4.462, 7.376], [10.073, 2.703, 9.807], [9.788, 5.923, 12.715], [7.53, 0.236, 11.979], [3.552, 1.296, 6.055], [1.809, 5.321, 7.074], [2.18, 10.481, 12.676], [9.44, 5.14, 6.623], [1.423, 5.681, 8.626], [2.34, 0.419, 6.689], [9.14, 2.005, 14.971], [8.935, 7.883, 5.954], [7.305, 10.165, 7.54], [1.523, 9.441, 10.383], [10.045, 9.851, 12.099], [4.047, 4.688, 8.768], [1.264, 8.144, 6.454], [5.156, 1.198, 8.073], [0.493, 4.634, 6.353], [3.514, 5.132, 19.894], [6.328, 1.371, 12.021], [9.49, 1.317, 10.419], [9.471, 5.82, 8.1], [0.996, 1.225, 6.283], [10.416, 8.448, 5.55], [8.256, 2.969, 16.036], [2.024, 6.709, 6.207], [6.22, 2.295, 5.945], [6.49, 9.203, 6.492], [7.465, 2.416, 8.261], [5.609, 8.139, 7.348], [10.475, 6.883, 10.379], [2.268, 9.375, 6.166], [1.064, 2.942, 10.35], [5.518, 10.246, 5.758], [4.479, 5.043, 24.537], [2.943, 7.646, 20.209], [6.963, 10.292, 22.769], [8.438, 3.292, 24.156], [1.386, 3.114, 19.583], [9.841, 3.124, 18.934], [9.426, 5.532, 17.074], [1.713, 3.289, 22.77], [4.481, 8.541, 24.533], [6.96, 3.293, 22.773], [9.686, 3.3, 22.569], [4.481, 1.542, 24.534], [1.738, 4.533, 18.274], [5.848, 5.043, 23.064], [4.439, 10.294, 22.576], [1.923, 1.59, 18.175], [8.264, 8.828, 20.538], [1.714, 6.789, 22.772], [2.039, 1.537, 24.584], [9.733, 1.544, 24.522], [10.224, 7.004, 19.367], [0.6, 5.039, 23.055], [7.603, 6.566, 18.845], [7.293, 8.543, 24.584], [2.038, 5.036, 24.585], [5.753, 1.618, 20.954], [8.157, 0.954, 20.29], [3.917, 8.23, 13.859], [8.861, 2.829, 20.635], [0.603, 8.538, 23.053], [4.435, 6.794, 22.578], [5.734, 5.033, 20.995], [0.682, 8.899, 21.016], [0.17, 1.596, 20.869], [4.628, 3.291, 20.398], [6.376, 4.648, 16.743], [3.963, 1.199, 17.703], [0.604, 1.538, 23.052], [7.294, 1.541, 24.583], [8.527, 4.826, 20.585], [5.644, 8.556, 20.934], [9.795, 10.125, 20.364], [6.422, 10.261, 20.098], [2.039, 8.54, 24.584], [5.028, 6.972, 18.322], [6.962, 6.792, 22.774], [1.716, 10.289, 22.767], [1.679, 6.202, 19.492], [3.84, 6.246, 15.512], [4.473, 3.009, 18.399], [9.732, 5.044, 24.529], [8.688, 6.793, 20.551], [9.734, 8.54, 24.524], [8.439, 6.79, 24.157], [4.434, 3.297, 22.578], [9.686, 6.793, 22.568], [7.292, 5.042, 24.587], [3.184, 3.288, 24.162], [8.44, 10.29, 24.154], [5.851, 1.541, 23.062], [9.689, 10.292, 22.568], [3.186, 10.288, 24.16], [4.518, 0.049, 19.163], [10.279, 7.938, 17.441], [7.253, 3.277, 18.985], [4.714, 6.746, 20.303], [3.185, 6.788, 24.162], [5.852, 8.542, 23.062], [6.701, 7.852, 17.506], [6.794, 9.617, 18.273], [0.86, 4.816, 20.837], [0.952, 0.359, 16.836], [0.61, 9.048, 15.973], [6.046, 7.972, 15.578], [2.751, 8.258, 15.898], [9.355, 3.029, 13.661], [6.807, 2.7, 12.811], [8.26, 4.449, 17.959], [1.646, 7.155, 17.625], [8.333, 4.393, 12.446], [1.197, 7.833, 12.46], [7.879, 9.09, 14.493], [2.879, 10.462, 16.464], [5.097, 6.777, 14.102], [10.398, 9.841, 18.375], [3.949, 5.034, 17.452], [8.513, 8.045, 16.516], [7.301, 5.708, 11.232], [5.357, 1.694, 16.192], [7.162, 4.98, 14.014], [0.056, 1.63, 15.636], [2.921, 2.309, 20.56], [2.952, 9.885, 20.709], [1.588, 5.141, 11.826], [6.24, 3.193, 15.198], [4.662, 3.936, 14.588]]}, "structure_after_r2SCAN": {"cell_angstrom": [10.5, 10.5, 30.0], "elements": "O Si O O Si Si O O O O O Si O Si O Si O O Si O O O O Si Si O Si O Si O Si O O O Si Si O O Si O O O Si O Si O Si Si Si O O O Si Si O O O Si O O O O O O O Si O O O O O O O O O Hf Hf O O O O O O O O Hf O O O O O O O Hf O O O O O O Hf Hf O O O O Hf O Hf Hf O O O Hf Hf O O O O Hf O O O Hf O Hf O O O Hf Hf Hf O Hf O Hf O Hf Hf Hf Hf O O Hf O O Ca O O U O U O Ca O U O Ca O O O O O O Ca O U O", "tags": "100000110010011000101101101111001010101110010001001100001110001000001010212211122222122112221212211112211111122111121221112122222222221111221111111111111111111111111111", "positions_angstrom": [[8.542, 9.514, 9.883], [5.124, 1.172, 6.435], [5.323, 3.706, 8.773], [8.865, 1.651, 6.138], [7.66, 2.62, 6.657], [10.136, 1.412, 7.108], [8.573, 0.954, 14.574], [3.567, 0.564, 10.546], [8.237, 4.099, 6.404], [4.528, 6.225, 8.779], [5.152, 6.467, 11.833], [8.641, 9.618, 8.265], [7.549, 8.554, 5.413], [3.355, 1.067, 12.069], [2.842, 2.629, 12.147], [0.167, 6.698, 8.799], [8.772, 8.165, 7.563], [3.753, 8.69, 9.24], [2.851, 9.975, 9.596], [9.89, 0.076, 7.986], [9.176, 3.85, 10.486], [4.892, 0.992, 12.656], [0.75, 8.021, 8.003], [0.58, 6.472, 11.846], [1.148, 9.44, 11.951], [2.434, 0.303, 8.299], [6.53, 7.07, 11.194], [6.232, 7.941, 9.873], [2.208, 3.801, 11.166], [3.331, 4.297, 10.145], [5.025, 7.752, 8.824], [9.002, 6.321, 5.595], [6.171, 1.85, 10.491], [10.246, 2.674, 8.137], [8.912, 10.539, 11.087], [6.013, 2.256, 8.97], [7.093, 7.938, 12.462], [3.163, 4.462, 7.376], [10.12, 2.72, 9.791], [9.778, 6.02, 12.678], [7.573, 0.339, 11.994], [3.552, 1.296, 6.055], [1.809, 5.321, 7.074], [2.18, 10.522, 12.684], [9.44, 5.14, 6.623], [1.423, 5.681, 8.626], [2.34, 0.419, 6.689], [9.365, 2.292, 14.784], [8.935, 7.883, 5.954], [7.305, 10.165, 7.54], [1.517, 9.482, 10.382], [10.038, 9.86, 12.102], [4.047, 4.688, 8.768], [1.264, 8.144, 6.454], [5.156, 1.198, 8.073], [0.493, 4.634, 6.353], [4.002, 5.536, 19.295], [6.345, 1.471, 12.058], [9.557, 1.343, 10.426], [9.471, 5.82, 8.1], [0.996, 1.225, 6.283], [10.416, 8.448, 5.55], [8.44, 3.247, 15.841], [2.024, 6.709, 6.207], [6.22, 2.295, 5.945], [6.49, 9.203, 6.492], [7.465, 2.416, 8.261], [5.609, 8.139, 7.348], [10.514, 6.934, 10.373], [2.268, 9.375, 6.166], [1.102, 2.981, 10.328], [5.518, 10.246, 5.758], [4.95, 5.495, 24.009], [3.363, 8.018, 19.706], [7.435, 10.744, 22.242], [8.91, 3.744, 23.629], [1.787, 3.547, 19.117], [10.195, 3.606, 18.467], [9.883, 5.953, 16.687], [2.185, 3.741, 22.243], [4.952, 8.993, 24.006], [7.432, 3.745, 22.246], [10.157, 3.752, 22.041], [4.953, 1.994, 24.006], [2.104, 4.948, 17.789], [6.32, 5.495, 22.536], [4.91, 10.746, 22.049], [2.175, 1.954, 17.754], [8.692, 9.304, 20.097], [2.185, 7.241, 22.245], [2.51, 1.989, 24.056], [10.205, 1.996, 23.995], [10.612, 7.43, 18.93], [1.071, 5.491, 22.528], [7.965, 7.053, 18.429], [7.764, 8.995, 24.057], [2.509, 5.488, 24.058], [6.221, 2.088, 20.423], [8.599, 1.411, 19.783], [4.312, 8.615, 13.365], [9.258, 3.27, 20.184], [1.074, 8.99, 22.526], [4.906, 7.246, 22.051], [6.213, 5.498, 20.467], [1.14, 9.351, 20.484], [0.617, 2.06, 20.357], [5.187, 3.771, 19.782], [6.783, 5.217, 16.35], [4.189, 1.556, 17.342], [1.075, 1.99, 22.525], [7.765, 1.993, 24.056], [8.982, 5.297, 20.056], [6.089, 8.974, 20.411], [10.235, 10.584, 19.875], [6.864, 10.713, 19.632], [2.51, 8.992, 24.057], [5.398, 7.448, 17.789], [7.434, 7.244, 22.247], [2.187, 10.741, 22.24], [2.068, 6.638, 18.984], [4.053, 6.737, 15.054], [5.056, 3.395, 17.658], [10.203, 5.496, 24.002], [9.077, 7.287, 20.14], [10.205, 8.992, 23.997], [8.911, 7.242, 23.63], [4.905, 3.749, 22.051], [10.157, 7.245, 22.041], [7.763, 5.494, 24.059], [3.655, 3.74, 23.635], [8.911, 10.742, 23.627], [6.322, 1.993, 22.535], [10.16, 10.744, 22.041], [3.657, 10.74, 23.632], [4.908, 0.432, 18.72], [10.611, 8.288, 16.975], [7.57, 3.791, 18.614], [5.154, 7.174, 19.764], [3.657, 7.24, 23.635], [6.323, 8.994, 22.534], [7.054, 8.347, 17.065], [7.262, 10.103, 17.822], [1.318, 5.256, 20.338], [1.216, 0.731, 16.401], [0.792, 9.464, 15.454], [6.393, 8.472, 15.14], [2.92, 8.716, 15.218], [9.459, 3.237, 13.407], [6.814, 2.798, 12.857], [8.648, 4.984, 17.63], [1.991, 7.576, 17.103], [8.318, 4.5, 12.277], [1.239, 7.876, 12.472], [8.412, 9.344, 14.093], [3.137, 10.818, 16.061], [5.47, 7.182, 13.81], [10.719, 10.201, 17.897], [4.175, 5.495, 16.919], [8.834, 8.309, 16.074], [7.493, 5.802, 10.889], [5.632, 1.657, 15.804], [7.205, 5.237, 13.699], [0.356, 2.152, 15.363], [3.482, 2.785, 19.844], [3.394, 10.205, 20.239], [1.595, 5.177, 11.829], [6.35, 3.417, 15.374], [4.702, 4.098, 14.899]]}, "run_times": ["melt and quench of 2 cells with the learned potential PET-MAD, 64 runs (168 atoms): 3,967 to 7,503 s each on 4 vCPUs (AMD EPYC).", "r²SCAN relaxation, 128 runs (168 atoms): 435 to 2,648 s each on 16 vCPUs (AMD EPYC, Intel Xeon).", "HSE06 single point, 4 runs (168 atoms): 721 to 2,052 s each on 16 vCPUs (AMD EPYC, Intel Xeon)."]}